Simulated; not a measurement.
{"material": "amorphous SiO₂/largely crystalline HfO₂ with an oxide layer of 50% Nb and 50% Sc, at 10.9×10¹⁴ cations/cm²", "family": "thinner and thicker dipole layers between amorphous silica and largely crystalline hafnia", "design": {"dopant": "Nb", "codopant": "Sc", "share": 50, "cations": 12}, "added_cations_1e14_per_cm2": {"Nb": 5.44, "Sc": 5.44}, "method": "Learned potentials made this structure. NEP89 quenched the two films, and PET-MAD relaxed them, and then, with every mass set to 25 u, melted the middle of the stack at 5000 K, held it at 3200 K for 4.5 ps, cooled it to 1400 K in 9 ps and then to 100 K, and relaxed it. r²SCAN at 500 eV (PAW, Γ point, dipole correction) then relaxed it for up to 12 steps, towards 0.12 eV/Å. Atoms tagged 0 stayed where the potentials put them, and those tagged 2 moved as one body. The undoped stacks' and crystalline oxides' values were calculated beforehand in the DFT code, with the same PAW files. A threshold shift is the vacuum step of a blank, which is the same stack with a layer of HfO₂, less this stack's. The blank's layer has as many cations as this one. What HSE06 adds to the blank is taken from a blank with eight. No cell was tested for whether bonds still join the silica to the hafnia.", "check_against_measurements": "At this dose the method failed its check. With La, Al and Y, mean shifts from the blank were 0.37 V off, where predicting no shift gives 0.29, though the three came out in the measured order. From the stack with no layer, which wasn't the check's zero, they were 0.20 V off. The measured values were interpolated or scaled from other doses, and the other elements and quantities are unchecked at this one. No measured shift was compared for Nb. Measured with Sc alone, in other stacks: −0.05 V for a whole film of its oxide, with fixed charge taken out (Adachi et al., ECS Transactions 11(4), 157, 2007).", "limits": "There is no silicon channel, gate metal or fixed charge, and the layer was put at the interface by hand. The potentials have no explicit long-range electrostatics. PET-MAD's energies favour large dipoles more than r²SCAN's do, so it probably exaggerates differences between layers. The slab's free faces can set its gap. The melt's height is fixed by an assumed volume for each oxide, which the added thickness mostly repeats.", "note": "This is one small glass. Its step scatters from glass to glass by 0.6 to 1.2 V, depending on the layer, so only the mean of many is a prediction. A state's shares are as the DFT code divides it among the atoms, and another division would give other shares.", "zero_of_the_shifts": "The blank only adds HfO₂ to HfO₂, which should shift nothing, yet its vacuum step lies 0.41 ± 0.05 V from that of the stack with no layer, for an unknown cause. So the zero of these shifts is unsure by about that much, and those from the blank were mostly more negative than the measured ones. This layer's mean shift is negative from the blank and positive from the stack with no layer, so the calculation doesn't show which way it moves a threshold.", "threshold_shift_of_all_cells_V": {"mean": -0.199, "standard_error": 0.065, "cells": 128, "mean_from_the_stack_with_no_layer": 0.211}, "r2SCAN": {"vacuum_step_hafnia_less_silica_eV": -2.041, "slab_gap_eV": 3.421, "highest_filled_state_shares": {"O": 0.95, "Si": 0.0, "Hf": 0.05, "Nb": 0.0, "Sc": 0.0}, "lowest_empty_state_shares": {"O": 0.31, "Si": 0.0, "Hf": 0.07, "Nb": 0.6, "Sc": 0.02}, "threshold_shift_V": -0.281, "largest_force_left_eV_per_angstrom": 0.055, "dopants": {"Nb": {"effective_coordination_number": 4.67, "oxygen_bond_angstrom": 1.909, "share_of_its_oxygens_on_Si": 0.12, "share_of_its_oxygens_on_Hf": 0.46}, "Sc": {"effective_coordination_number": 4.73, "oxygen_bond_angstrom": 2.06, "share_of_its_oxygens_on_Si": 0.22, "share_of_its_oxygens_on_Hf": 0.48}}, "Si_O_Si_bridges": 44, "oxygens_on_one_Si": 8, "O_O_bonds": 0}, "structure_from_the_learned_potentials": {"cell_angstrom": [10.5, 10.5, 31.0], "elements": "O O O O O Si Si O Si Si Si Si O O O O O O Si O O O Si O Si Si O Si Si O O O O O O Si O O O O Si O O O O Si Si Si O O O Si Si Si O O O O O O O Si O O O Si O O Si Si O O Hf Hf O Hf Hf O Hf O O O O O Hf O O O O Hf O O Hf Hf Hf Hf Hf O Hf O O Hf Hf O O O O O O O O Hf O O Hf O Hf O O O O O Hf O O Hf O O O O O Hf O O O O Hf O Hf O O O Hf O O O Nb O O Sc O O O Nb Sc O O Nb O O O Nb O O Sc O Sc O Nb Sc O O O Nb O O Sc O O O", "tags": "111000101010110100111100010011000101110011101011010100111101110001110000212121122211121111122121111122212111222222222221211111122122211121121222111111111111111111111111111111111111", "positions_angstrom": [[7.492, 0.334, 10.291], [1.403, 7.68, 10.047], [4.721, 7.902, 17.098], [3.056, 2.138, 5.478], [9.836, 2.84, 7.771], [6.588, 8.017, 8.728], [9.476, 4.992, 11.953], [6.633, 6.939, 7.523], [2.847, 8.232, 9.545], [5.746, 5.693, 7.035], [5.507, 3.333, 11.417], [9.728, 3.36, 6.216], [9.865, 9.48, 10.436], [2.006, 10.186, 11.383], [7.892, 8.933, 8.573], [3.668, 9.472, 13.345], [4.562, 0.267, 6.645], [6.863, 2.815, 7.711], [6.955, 6.167, 11.176], [10.183, 0.809, 12.133], [6.449, 2.18, 12.046], [6.453, 7.27, 10.131], [1.737, 2.535, 6.312], [1.404, 1.349, 7.388], [3.181, 6.99, 6.891], [1.229, 6.056, 10.17], [0.522, 5.616, 8.72], [4.098, 9.515, 7.512], [0.383, 9.906, 11.659], [9.319, 3.683, 17.352], [2.936, 9.624, 8.664], [5.341, 8.984, 8.401], [10.031, 4.957, 6.342], [0.36, 8.846, 12.917], [1.696, 6.51, 6.49], [0.135, 2.216, 11.459], [3.771, 8.391, 10.857], [4.29, 6.154, 12.881], [3.284, 7.019, 8.526], [5.412, 4.876, 8.397], [3.587, 9.739, 11.764], [0.489, 1.861, 9.896], [6.142, 4.777, 11.176], [1.871, 3.975, 7.08], [4.119, 3.644, 12.194], [6.883, 3.196, 6.116], [3.261, 5.061, 12.243], [1.558, 3.371, 13.808], [3.531, 8.483, 6.389], [0.263, 3.329, 14.744], [0.426, 2.668, 5.356], [5.72, 6.167, 13.681], [5.512, 3.273, 8.511], [0.095, 1.511, 8.343], [0.335, 5.683, 11.434], [8.46, 5.732, 10.919], [2.675, 5.429, 10.758], [9.2, 5.234, 13.511], [6.562, 4.777, 5.986], [4.876, 0.178, 11.315], [7.071, 10.362, 12.84], [8.682, 10.045, 9.443], [9.449, 0.382, 8.246], [4.343, 6.039, 6.311], [8.344, 2.953, 5.508], [6.452, 0.601, 11.535], [5.273, 2.698, 9.961], [6.79, 6.784, 12.65], [0.892, 5.282, 7.182], [4.426, 1.811, 6.269], [4.299, 2.592, 7.692], [5.72, 2.302, 5.421], [7.296, 1.841, 25.214], [0.2, 2.915, 21.489], [2.043, 0.698, 25.633], [10.468, 7.994, 21.564], [3.795, 1.848, 25.214], [5.509, 9.463, 22.018], [9.032, 0.245, 20.093], [2.04, 5.951, 25.641], [0.293, 3.101, 23.635], [9.043, 8.391, 25.583], [5.665, 6.96, 21.475], [0.116, 8.78, 16.044], [3.815, 2.807, 21.522], [5.548, 0.697, 25.637], [4.582, 3.744, 19.726], [3.494, 10.133, 16.254], [2.042, 1.782, 21.86], [7.34, 3.043, 21.462], [0.334, 1.388, 20.081], [0.291, 5.626, 23.827], [3.791, 7.101, 25.211], [1.978, 0.291, 20.425], [9.044, 9.759, 24.105], [6.081, 6.003, 16.677], [7.283, 8.212, 21.583], [5.563, 4.328, 21.971], [8.995, 5.124, 18.695], [1.709, 7.017, 21.398], [9.041, 5.949, 25.644], [0.292, 1.844, 25.214], [5.544, 9.762, 24.108], [5.602, 1.763, 21.801], [5.543, 5.953, 25.641], [2.162, 9.46, 21.958], [7.408, 4.507, 19.925], [2.042, 4.265, 21.638], [7.296, 0.376, 23.816], [5.542, 3.14, 25.588], [9.044, 3.136, 25.597], [2.042, 9.765, 24.105], [2.04, 8.392, 25.577], [0.292, 8.352, 23.624], [7.294, 7.098, 25.213], [0.292, 0.379, 23.819], [9.043, 4.508, 24.122], [7.302, 3.099, 23.635], [5.539, 8.394, 25.583], [1.49, 0.317, 14.758], [3.794, 8.353, 23.625], [3.978, 5.406, 16.06], [1.585, 5.514, 19.946], [7.295, 9.527, 20.063], [0.159, 9.307, 20.07], [5.585, 0.244, 20.397], [6.021, 6.328, 18.688], [7.298, 8.348, 23.627], [3.792, 5.626, 23.828], [3.764, 1.287, 20.1], [3.796, 0.379, 23.821], [5.543, 4.514, 24.119], [2.045, 3.139, 25.589], [5.968, 3.972, 17.079], [9.048, 4.132, 22.087], [5.19, 0.114, 18.314], [0.291, 7.1, 25.211], [6.961, 1.71, 19.652], [3.658, 7.879, 21.546], [9.042, 0.693, 25.635], [9.024, 9.519, 21.999], [7.295, 5.625, 23.827], [2.04, 4.512, 24.118], [3.795, 3.101, 23.632], [3.962, 9.083, 19.989], [6.224, 9.783, 15.514], [1.227, 8.999, 14.625], [2.213, 7.752, 17.875], [2.294, 5.042, 18.164], [9.677, 1.733, 16.953], [2.07, 10.165, 18.418], [0.736, 5.834, 15.988], [9.528, 3.39, 11.564], [7.007, 0.62, 14.612], [5.447, 2.518, 18.321], [2.572, 7.769, 15.13], [5.767, 1.933, 14.773], [5.456, 5.446, 20.202], [9.437, 0.122, 18.131], [3.668, 6.176, 20.263], [5.769, 7.201, 14.926], [2.546, 1.37, 16.112], [0.023, 4.173, 19.869], [8.812, 6.983, 21.302], [4.519, 8.775, 15.024], [2.149, 4.847, 13.417], [4.764, 3.529, 15.406], [8.576, 1.173, 15.421], [2.381, 6.215, 16.702], [0.454, 8.822, 18.081], [10.439, 6.632, 19.078], [1.16, 1.871, 17.1], [8.112, 5.929, 16.926], [3.875, 9.292, 17.996], [3.989, 2.248, 16.955], [2.819, 2.707, 14.689], [9.608, 4.84, 15.409], [6.08, 4.812, 14.486], [1.419, 2.666, 12.346], [8.873, 1.722, 21.491]]}, "structure_after_r2SCAN": {"cell_angstrom": [10.5, 10.5, 31.0], "elements": "O O O O O Si Si O Si Si Si Si O O O O O O Si O O O Si O Si Si O Si Si O O O O O O Si O O O O Si O O O O Si Si Si O O O Si Si Si O O O O O O O Si O O O Si O O Si Si O O Hf Hf O Hf Hf O Hf O O O O O Hf O O O O Hf O O Hf Hf Hf Hf Hf O Hf O O Hf Hf O O O O O O O O Hf O O Hf O Hf O O O O O Hf O O Hf O O O O O Hf O O O O Hf O Hf O O O Hf O O O Nb O O Sc O O O Nb Sc O O Nb O O O Nb O O Sc O Sc O Nb Sc O O O Nb O O Sc O O O", "tags": "111000101010110100111100010011000101110011101011010100111101110001110000212121122211121111122121111122212111222222222221211111122122211121121222111111111111111111111111111111111111", "positions_angstrom": [[7.453, 0.333, 10.284], [1.38, 7.689, 10.036], [4.393, 7.952, 17.022], [3.056, 2.138, 5.478], [9.836, 2.84, 7.771], [6.588, 8.017, 8.728], [9.403, 4.995, 11.837], [6.633, 6.939, 7.523], [2.83, 8.232, 9.538], [5.746, 5.693, 7.035], [5.503, 3.351, 11.423], [9.728, 3.36, 6.216], [9.829, 9.497, 10.437], [1.952, 10.254, 11.316], [7.892, 8.933, 8.573], [3.482, 9.531, 13.339], [4.562, 0.267, 6.645], [6.863, 2.815, 7.711], [6.935, 6.203, 11.172], [10.132, 0.872, 12.085], [6.441, 2.179, 12.027], [6.389, 7.299, 10.142], [1.737, 2.535, 6.312], [1.404, 1.349, 7.388], [3.181, 6.99, 6.891], [1.205, 6.067, 10.16], [0.522, 5.616, 8.72], [4.098, 9.515, 7.512], [0.345, 9.968, 11.638], [8.98, 3.719, 17.262], [2.936, 9.624, 8.664], [5.341, 8.984, 8.401], [10.031, 4.957, 6.342], [0.348, 8.912, 12.893], [1.696, 6.51, 6.49], [0.075, 2.262, 11.382], [3.717, 8.421, 10.874], [4.275, 6.225, 12.803], [3.284, 7.019, 8.526], [5.412, 4.876, 8.397], [3.502, 9.787, 11.745], [0.508, 1.865, 9.867], [6.174, 4.783, 11.214], [1.871, 3.975, 7.08], [4.115, 3.694, 12.193], [6.883, 3.196, 6.116], [3.256, 5.115, 12.196], [1.484, 3.478, 13.682], [3.531, 8.483, 6.389], [0.209, 3.418, 14.637], [0.426, 2.668, 5.356], [5.667, 6.242, 13.658], [5.512, 3.273, 8.511], [0.095, 1.511, 8.343], [0.302, 5.674, 11.415], [8.434, 5.813, 10.818], [2.658, 5.45, 10.718], [9.021, 5.164, 13.38], [6.562, 4.777, 5.986], [4.816, 0.208, 11.331], [6.976, 10.346, 12.844], [8.66, 10.059, 9.435], [9.449, 0.382, 8.246], [4.343, 6.039, 6.311], [8.344, 2.953, 5.508], [6.407, 0.599, 11.522], [5.257, 2.727, 9.968], [6.79, 6.814, 12.657], [0.892, 5.282, 7.182], [4.426, 1.811, 6.269], [4.299, 2.592, 7.692], [5.72, 2.302, 5.421], [6.726, 1.73, 25.08], [-0.367, 2.866, 21.346], [1.473, 0.587, 25.499], [9.916, 7.906, 21.387], [3.225, 1.737, 25.08], [4.944, 9.35, 21.898], [8.404, 0.187, 19.955], [1.47, 5.84, 25.507], [-0.277, 2.99, 23.501], [8.473, 8.28, 25.449], [5.133, 6.822, 21.398], [0.038, 8.999, 15.932], [3.231, 2.698, 21.396], [4.978, 0.587, 25.503], [4.068, 3.606, 19.594], [2.933, 10.062, 16.107], [1.403, 1.712, 21.757], [6.804, 2.925, 21.348], [-0.277, 1.408, 19.862], [-0.28, 5.516, 23.693], [3.221, 6.99, 25.077], [1.31, 0.242, 20.33], [8.474, 9.648, 23.97], [5.733, 6.046, 16.646], [6.725, 8.103, 21.442], [5.01, 4.215, 21.848], [8.516, 5.117, 18.619], [1.177, 6.95, 21.239], [8.471, 5.838, 25.51], [-0.278, 1.733, 25.08], [4.974, 9.652, 23.974], [5.055, 1.666, 21.668], [4.973, 5.843, 25.506], [1.622, 9.371, 21.807], [6.859, 4.365, 19.786], [1.546, 4.182, 21.499], [6.726, 0.265, 23.682], [4.972, 3.029, 25.454], [8.474, 3.025, 25.462], [1.472, 9.654, 23.971], [1.47, 8.282, 25.443], [-0.278, 8.242, 23.49], [6.724, 6.988, 25.079], [-0.278, 0.269, 23.684], [8.473, 4.398, 23.988], [6.732, 2.988, 23.501], [4.969, 8.283, 25.449], [1.317, 0.54, 14.434], [3.224, 8.242, 23.491], [3.698, 5.405, 15.991], [1.125, 5.457, 19.773], [6.716, 9.425, 19.937], [-0.403, 9.279, 19.951], [5.019, 0.152, 20.298], [5.547, 6.308, 18.662], [6.728, 8.237, 23.493], [3.222, 5.515, 23.694], [3.155, 1.107, 20.101], [3.226, 0.268, 23.687], [4.973, 4.403, 23.985], [1.475, 3.028, 25.454], [5.664, 3.981, 17.027], [8.475, 4.058, 21.948], [4.626, 0.137, 18.218], [-0.279, 6.99, 25.076], [6.522, 1.569, 19.575], [3.135, 7.775, 21.42], [8.472, 0.582, 25.5], [8.448, 9.397, 21.866], [6.725, 5.514, 23.693], [1.47, 4.401, 23.983], [3.225, 2.99, 23.498], [3.588, 8.89, 19.838], [5.961, 9.949, 15.54], [1.228, 9.154, 14.572], [1.851, 7.679, 17.748], [1.823, 5.014, 17.967], [9.38, 1.717, 17.041], [1.579, 10.017, 18.409], [0.371, 5.95, 15.806], [9.435, 3.406, 11.409], [6.826, 0.702, 14.571], [5.096, 2.499, 18.188], [2.416, 7.731, 15.028], [5.598, 2.021, 14.608], [4.942, 5.325, 20.098], [8.888, 0.052, 18.024], [3.156, 6.067, 20.152], [5.621, 7.287, 14.896], [2.228, 1.417, 15.908], [-0.47, 4.18, 19.778], [8.256, 6.897, 21.054], [4.353, 8.821, 15.019], [2.124, 4.943, 13.353], [4.553, 3.566, 15.288], [8.353, 1.344, 15.402], [2.043, 6.208, 16.515], [0.02, 8.698, 17.967], [10.018, 6.64, 18.945], [0.878, 1.79, 17.008], [7.726, 6.016, 16.963], [3.388, 9.243, 17.931], [3.75, 2.196, 16.749], [2.707, 2.782, 14.546], [9.382, 4.754, 15.272], [5.948, 4.902, 14.52], [1.348, 2.795, 12.223], [8.359, 1.62, 21.425]]}, "run_times": ["melt and quench of 2 cells with the learned potential PET-MAD, 64 runs (180 atoms): 2,268 to 5,567 s each on 4 vCPUs (AMD EPYC, Intel Xeon).", "r²SCAN relaxation, 128 runs (180 atoms): 93 to 1,139 s each on 16 vCPUs (AMD EPYC, Intel Xeon).", "HSE06 single point, 4 runs (180 atoms): 490 to 1,133 s each on 16 vCPUs (AMD EPYC, Intel Xeon)."]}